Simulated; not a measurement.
{"formula": "KYGeS4", "space_group": "P2_1", "property": "effective masses", "method": {"name": "r²SCAN+rVV10 without spin–orbit coupling or phonons, as the bare bands' conductivity masses, averaged over each edge's carriers at 300 K", "program": "The DFT code and BoltzTraP2 26.3.1", "known_error": "In our tests against HSE06 with spin–orbit coupling, r²SCAN's mean masses were 8% off for the electrons of 12 semiconductors and 13% off for the holes of nine, which were mostly too light."}, "notes": ["A carrier's mass is the harmonic mean over directions.", "The distance to the next band is the least at one k-point, among the states within 0.1 eV of the edge.", "Coordinates of k are in the reciprocal axes of the conventional cell.", "The remaining notes are on the crystal's structure and ground state.", "The gap in r²SCAN+rVV10 is typically 20 to 30% too narrow, by our tests."], "values": {"electron_mass_mₑ": 1.4, "electron_masses_by_direction_mₑ": {"along b": 0.57, "at 2° from a": 2.7, "at 2° from the normal to the ab plane": 46}, "electron_density_of_states_mass_mₑ": 2.9, "effective_density_of_conduction_states_at_300_K_per_cm3": 1.3e+20, "conduction_bottom_at": "zone-boundary point k = (0.5, 0, 0)", "distance_to_the_next_conduction_band_eV": 0.29, "hole_mass_mₑ": 0.92, "hole_masses_by_direction_mₑ": {"along b": 0.34, "at 8° from a": 4.1, "at 8° from the normal to the ab plane": 12}, "hole_density_of_states_mass_mₑ": 2.0, "effective_density_of_valence_states_at_300_K_per_cm3": 7.4e+19, "valence_top_at": "Γ", "distance_to_the_next_valence_band_eV": 0.06}, "structure": {"cell": {"a": 6.462, "b": 6.639, "c": 8.515, "beta": 107.81}, "sites": [["K", "2a", 0.2393, 0, 0.4375], ["Y", "2a", 0.2698, 0.0158, 0.9476], ["Ge", "2a", 0.2782, 0.4812, 0.1777], ["S", "2a", 0.0667, 0.4173, 0.9247], ["S", "2a", 0.0764, 0.4787, 0.3411], ["S", "2a", 0.4717, 0.7417, 0.7773], ["S", "2a", 0.4859, 0.752, 0.2057]], "relaxed_in": "r²SCAN+rVV10", "starting_structure": "a calculated one from the Materials Project"}, "ground_state": {"method": "r²SCAN+rVV10", "program": "dft", "energy_above_hull_meV_per_atom": 0, "magnetic_order": "none"}, "run_times": {"this_property": ["r²SCAN+rVV10 single point with band energies, 6 runs (14 atoms, 30 k-points): from 11 s (bands at 53 k-points) to 37 s (bands at 256 k-points) on 16 vCPUs (AMD EPYC), summing to 2.8 min.", "r²SCAN+rVV10 single point with band energies (14 atoms, 30 k-points, bands at 1 k-point): 13 s on 4 vCPUs (AMD EPYC).", "BoltzTraP2, band interpolation and Boltzmann transport (14 atoms, 6 bands, 737 irreducible k-points): 20 s on 4 vCPUs (AMD EPYC).", "Together these used 47 vCPU-minutes."]}}